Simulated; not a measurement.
{"material": "Pm-3m SrTiO₃(100) on Fm-3m VN(100)", "what": "A dielectric film's permittivity, and the inverse capacitance of its ideal interface, calculated in r²SCAN+rVV10", "check_against_measurements": "The interface capacitance from this method failed its check against measurements, so it is only an ideal, abrupt interface's and shouldn't be taken for a real device's. On six measured capacitors it did worse than guessing, being about 60 m²/F too low for two of amorphous Al₂O₃, for which sapphire stood in, and from 7 too low to 9 too high for the others. The permittivities were far better than guessing, but also missed the bars that were set beforehand: the static one through a few crystals with soft modes, and the electronic one narrowly.", "cell": {"method": "Both lattices are from r²SCAN+rVV10 in VASP, and the electrode is strained to fit the film. This is the pair's smallest fit, whose faces needn't be those that would grow. The learned potential PET-MAD, with D3's dispersion, relaxed 32 placings and chose the endings and how the two lie. r²SCAN+rVV10 in our DFT code then relaxed the stack to 0.01 eV/Å, within any symmetry that it nearly had, and with the electrode's last 3 Å held where that potential left it. The DFT runs have no spin. It wasn't searched for unstable modes, and nothing tests whether the two would react.", "film": {"bulk_lattice_lengths_A": [3.902, 3.902, 3.902], "atoms": 30, "thickness_between_outer_atoms_A": 21.4, "plane_at_the_interface_before_relaxing": "1 Ti and 2 O"}, "electrode": {"bulk_lattice_lengths_A": [4.099, 4.099, 4.099], "atoms": 20, "thickness_between_outer_atoms_A": 8.9, "plane_at_the_interface_before_relaxing": "2 V and 2 N", "strain_in_the_plane": "−4.8% and −4.8%"}, "shortest_distance_across": "1.96 Å, from the electrode's V to the film's O"}, "with_frozen_ions": {"method": "r²SCAN+rVV10, with electrons and then holes drawn in by a charged sheet over the film. The ions are frozen.", "program": "our DFT code", "no_value": "The gate changed the filling of the film's own levels by more than our limit, which is 2% of the added carriers, with both electrons and holes. That says nothing of a real stack's leakage, since this functional's gaps are too narrow and the levels may belong to the film's cut faces."}, "bulk_crystal": {"method": "The dielectric response of the film's bulk crystal in r²SCAN+rVV10, along the film's normal, at 0 K and in a fixed cell", "program": "our DFT code", "known_error": "Against measurements, the electronic value was 5% too high on average (41 crystals). The static one was a median of 5% off (43), but up to 60% too high where a mode is soft, and over three times too high in rutile.", "why_null": "The crystal has an unstable mode at 0 K, and so no static permittivity.", "pressure_at_this_lattice_GPa": -0.8, "static_permittivity": null, "electronic_permittivity": 5.65}, "structure": {"about": "As relaxed above. The first 30 atoms are the film's.", "cell_in_the_plane_A": [[3.902, 0.0], [0.0, 3.902]], "symbols": "Sr O Ti O O Sr O Ti O O Sr O Ti O O Sr O Ti O O Sr O Ti O O Sr O Ti O O V N V N V N V N V N V N V N V N V N V N", "positions_A": "0.00 -0.01 38.07; 1.95 1.95 38.29; 1.95 1.95 36.38; 3.90 1.95 36.33; 1.95 3.90 36.33; 0.00 -0.01 34.33; 1.95 1.95 34.37; 1.95 1.95 32.44; 0.00 1.95 32.43; 1.95 -0.01 32.43; 0.00 -0.01 30.47; 1.95 1.95 30.48; 1.95 1.95 28.54; 0.00 1.95 28.53; 1.95 -0.01 28.53; 0.00 -0.01 26.59; 1.95 1.95 26.58; 1.95 1.95 24.64; 0.00 1.95 24.64; 1.95 -0.01 24.64; 0.00 -0.01 22.70; 1.95 1.95 22.69; 1.95 1.95 20.74; 0.00 1.95 20.74; 1.95 3.90 20.74; 3.90 3.90 18.84; 1.95 1.95 18.80; 1.95 1.95 16.84; 0.00 1.95 16.87; 1.95 3.90 16.87; 1.95 3.90 6.30; 1.95 1.95 6.00; 1.95 1.95 8.10; 1.95 3.90 8.32; 1.95 3.90 10.65; 1.95 1.95 10.31; 1.95 1.95 12.43; 1.95 -0.01 12.67; 1.95 3.90 14.91; 1.95 1.95 14.66; 3.90 1.95 6.30; 3.90 3.90 6.00; 3.90 3.90 8.10; 3.90 1.95 8.32; 0.00 1.95 10.65; 3.90 3.90 10.30; 0.00 -0.01 12.47; 3.90 1.95 12.67; 3.90 1.95 14.91; 0.00 -0.01 14.61"}, "run_times": ["structure search with the learned potential PET-MAD and D3 (50 atoms): 149 s on 16 vCPUs (AMD EPYC).", "r²SCAN+rVV10 relaxation of the stack in our DFT code (50 atoms): 55 s on 16 vCPUs (AMD EPYC).", "r²SCAN+rVV10 gating of the stack with frozen ions in our DFT code, 2 runs (50 atoms): 89 to 95 s each on 16 vCPUs (AMD EPYC).", "r²SCAN+rVV10 dielectric response of the bulk crystal in our DFT code (5 atoms): 20 s on 16 vCPUs (AMD EPYC)."]}